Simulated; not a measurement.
{"formula": "YAu6Al", "space_group": "C2/m", "property": "electric field gradients and quadrupole couplings", "method": {"name": "r²SCAN", "program": "dft", "known_error": "These runs use's own PAW data, which differ from the ground state's."}, "notes": ["The gradients are for atoms at rest. Vzz is the tensor's principal value of largest size. A coupling is the size of eQVzz/h, for the isotope's tabulated quadrupole moment Q (Stone, IAEA, INDC(NDS)-0833, 2021). A site's number counts its element's sites in the structure's order.", "Spin–orbit coupling is left out, which can move the gradients at and beside Au. In our tests it moved some heavy elements' by next to nothing, and Bi's in Bi₂Se₃ by over half."], "caution": "Some of these results are doubtful; see the notes after them.", "structure": {"cell": {"a": 9.325, "b": 4.356, "c": 7.875, "beta": 113.73}, "sites": [["Y", "2a", 0, 0, 0], ["Au", "4i", 0.2216, 0, 0.3808], ["Au", "4i", 0.2535, 0, 0.8579], ["Au", "4i", 0.4812, 0, 0.2723], ["Al", "2c", 0, 0, 0.5]], "relaxed_in": "r²SCAN", "starting_structure": "a calculated one from the Alexandria database"}, "values": {"sites": {"Y": {"Vzz_1e21_V_per_m2": 2.19, "asymmetry": 0.38}, "Au1": {"Vzz_1e21_V_per_m2": 11.7, "asymmetry": 0.28, "Vzz_axis": "at 75° to its shortest bond (to Al)", "isotope": "197Au", "quadrupole_coupling_size_MHz": 155, "highest_NQR_line_MHz": 78.5}, "Au2": {"Vzz_1e21_V_per_m2": 4.62, "asymmetry": 0.46, "Vzz_axis": "at 82° to its shortest bond (to Al)", "isotope": "197Au", "quadrupole_coupling_size_MHz": 61.0, "highest_NQR_line_MHz": 31.6}, "Au3": {"Vzz_1e21_V_per_m2": 8.22, "asymmetry": 0.53, "Vzz_axis": "along c", "isotope": "197Au", "quadrupole_coupling_size_MHz": 109, "highest_NQR_line_MHz": 56.8}, "Al": {"Vzz_1e21_V_per_m2": -2.37, "asymmetry": 0.43, "isotope": "27Al", "quadrupole_coupling_size_MHz": 8.4, "highest_NQR_line_MHz": 2.44}}}, "ground_state": {"method": "r²SCAN", "program": "dft", "energy_above_hull_meV_per_atom": 58, "magnetic_order": "none"}, "notes_on_the_results": {"notes": ["By Löwdin's projections in the DFT code, Au1's d orbitals hold 9.68 electrons, and dxy + dx²−y² − (dxz + dyz)/2 − dz² is +0.01, with z along the axis of Vzz; Au2's d orbitals hold 9.67 electrons, and dxy + dx²−y² − (dxz + dyz)/2 − dz² is 0.00, with z along the axis of Vzz; Au3's d orbitals hold 9.69 electrons, and dxy + dx²−y² − (dxz + dyz)/2 − dz² is 0.00, with z along the axis of Vzz. These counts move charge from anions to cations, so they compare only between sites with like neighbours, and to about 0.03 electron. A positive imbalance makes Vzz more positive, but uneven p orbitals, which aren't counted, often outweigh it.", "The gradient at Au1, Au2 and Au3 is less sure than the known error says. Those of linear gold(I) were 11 to 38% too small, and those of square-planar gold(III) up to 1.9 mm/s off, most of all where the measured one is near zero.", "At Y and Al, a coarser mesh of k-points may change the gradient by up to a quarter, or by 0.04 × 10²¹ V/m² where it is small."]}, "run_times": {"this_property": ["r²SCAN single point with electric field gradients (8 atoms, 2,880 k-points): 63 s on 16 vCPUs (Intel Xeon).", "r²SCAN single point with electric field gradients on a coarser k-mesh as a check (8 atoms, 1,536 k-points): 3.3 min on 4 vCPUs (Intel Xeon).", "r²SCAN single point (8 atoms, 726 k-points): 15 s on 16 vCPUs (AMD EPYC).", "Together these used 34 vCPU-minutes."]}}